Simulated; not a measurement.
{"material": "amorphous SiO₂/largely crystalline HfO₂ with an oxide layer of 75% Li and 25% Sr", "family": "dipole layers between amorphous silica and largely crystalline hafnia", "design": {"dopant": "Sr", "codopant": "Li", "share": 75}, "added_cations_1e14_per_cm2": {"Li": 5.44, "Sr": 1.81}, "method": "Learned potentials made this structure. NEP89 quenched the two films, and PET-MAD relaxed them, and then, with every mass set to 25 u, melted the middle of the stack at 5000 K, held it at 3200 K for 4.5 ps, cooled it to 1400 K in 9 ps and then to 100 K, and relaxed it. r²SCAN at 500 eV (PAW, Γ point, dipole correction) then relaxed it for up to 12 steps, towards 0.12 eV/Å. Atoms tagged 0 stayed where the potentials put them, and those tagged 2 moved as one body. The undoped stacks' and crystalline oxides' values were calculated beforehand in the DFT code, with the same PAW files. A threshold shift is the vacuum step of a blank, which is the same stack with a layer of HfO₂, less this stack's.", "check_against_measurements": "This method missed its check: for six elements, differences between mean shifts were 0.32 V off, where 0.25 was allowed and predicting no change gives 0.44. That supports a large change's direction, and not its size. The other quantities are unchecked. No measured shift was compared for Li. Measured with Sr alone, in other stacks: the most negative of five caps of unknown dose (Kirsch et al., Applied Physics Letters, 2008), whose shifts were 0.25 to 0.6 V in size (Sivasubramani et al., VLSI Symposium 2007).", "limits": "There is no silicon channel, gate metal or fixed charge, and the layer was put at the interface by hand. The potentials have no explicit long-range electrostatics. PET-MAD's energies favour large dipoles more than r²SCAN's do, so it probably exaggerates differences between layers. The slab's free faces can set its gap. The melt's height is fixed by an assumed volume for each oxide, which the added thickness mostly repeats.", "note": "This is one small glass. Its step scatters from glass to glass by 0.6 to 1.2 V, depending on the layer, so only the mean of many is a prediction. A state's shares are as the DFT code divides it among the atoms, and another division would give other shares.", "zero_of_the_shifts": "The blank only adds HfO₂ to HfO₂, which should shift nothing, yet its vacuum step lies 0.26 ± 0.05 V from that of the stack with no layer, for an unknown cause. So the zero of these shifts is unsure by about that much, and those from the blank were mostly more negative than the measured ones.", "threshold_shift_of_all_cells_V": {"mean": -1.035, "standard_error": 0.076, "cells": 128, "mean_from_the_stack_with_no_layer": -0.77}, "r2SCAN": {"vacuum_step_hafnia_less_silica_eV": -1.937, "slab_gap_eV": 3.429, "highest_filled_state_shares": {"O": 0.93, "Si": 0.04, "Hf": 0.0, "Li": 0.02, "Sr": 0.0}, "lowest_empty_state_shares": {"O": 0.42, "Si": 0.0, "Hf": 0.58, "Li": 0.0, "Sr": 0.0}, "threshold_shift_V": -0.007, "largest_force_left_eV_per_angstrom": 0.086, "dopants": {"Li": {"effective_coordination_number": 3.3, "oxygen_bond_angstrom": 1.987, "share_of_its_oxygens_on_Si": 0.61, "share_of_its_oxygens_on_Hf": 0.61}, "Sr": {"effective_coordination_number": 6.08, "oxygen_bond_angstrom": 2.624, "share_of_its_oxygens_on_Si": 0.71, "share_of_its_oxygens_on_Hf": 0.64}}, "Si_O_Si_bridges": 40, "oxygens_on_one_Si": 16, "O_O_bonds": 0}, "structure_from_the_learned_potentials": {"cell_angstrom": [10.5, 10.5, 28.0], "elements": "O O O O O Si Si O Si Si Si Si O O O O O O Si O O O Si O Si Si O Si Si O O O O O O Si O O O O Si O O O O Si Si Si O O O Si Si Si O O O O O O O Si O O O Si O O Si Si O O Hf Hf O Hf Hf O Hf O O O O O Hf O O O O Hf O O Hf Hf Hf Hf Hf O Hf O O Hf Hf O O O O O O O O Hf O O Hf O Hf O O O O O Hf O O Hf O O O O O Hf O O O O Hf O Hf O O O Hf O Li Li Li O Li Sr Li O O O Sr O Li", "tags": "1110001010101101001111000100110001011100111010110101001111011100011100002121211222111211111221211111222121112222222222212111111221222111211212221111111111111", "positions_angstrom": [[7.118, 0.621, 9.799], [1.337, 7.92, 9.873], [1.855, 9.922, 15.134], [3.056, 2.138, 5.347], [9.836, 2.84, 7.639], [6.588, 8.017, 8.596], [6.3, 7.745, 13.928], [6.633, 6.939, 7.392], [2.881, 8.211, 9.435], [5.746, 5.693, 6.904], [2.211, 4.456, 11.794], [9.728, 3.36, 6.085], [9.232, 9.803, 10.649], [1.933, 5.206, 15.844], [7.892, 8.933, 8.442], [2.22, 1.281, 11.862], [4.562, 0.267, 6.514], [6.863, 2.815, 7.58], [5.269, 7.234, 11.229], [0.903, 3.545, 11.544], [7.492, 2.463, 11.68], [6.451, 7.332, 10.041], [1.737, 2.535, 6.18], [1.404, 1.349, 7.256], [3.181, 6.99, 6.76], [0.756, 6.355, 10.028], [0.522, 5.616, 8.589], [4.098, 9.515, 7.381], [0.997, 8.719, 14.39], [3.73, 2.007, 13.9], [2.936, 9.624, 8.532], [5.341, 8.984, 8.27], [10.031, 4.957, 6.21], [10.139, 1.605, 12.57], [1.696, 6.51, 6.358], [0.735, 1.93, 11.41], [3.93, 7.997, 10.656], [3.498, 9.82, 17.148], [3.284, 7.019, 8.394], [5.412, 4.876, 8.265], [3.674, 1.97, 12.249], [0.487, 1.661, 9.809], [5.427, 5.722, 11.677], [1.871, 3.975, 6.949], [2.201, 4.982, 13.328], [6.883, 3.196, 5.985], [8.739, 5.996, 14.065], [1.458, 5.882, 14.444], [3.531, 8.483, 6.258], [10.374, 6.014, 14.107], [0.426, 2.668, 5.224], [7.014, 10.35, 15.36], [5.512, 3.273, 8.38], [0.095, 1.511, 8.212], [9.892, 6.417, 10.823], [5.726, 8.174, 12.472], [2.071, 5.654, 10.742], [7.942, 7.41, 13.741], [6.562, 4.777, 5.855], [5.035, 1.257, 11.656], [7.897, 9.518, 16.439], [8.479, 10.199, 9.324], [9.449, 0.382, 8.114], [4.343, 6.039, 6.18], [8.344, 2.953, 5.377], [6.392, 1.694, 10.787], [5.736, 2.908, 9.897], [7.899, 0.698, 14.285], [0.892, 5.282, 7.05], [4.426, 1.811, 6.138], [4.299, 2.592, 7.561], [5.72, 2.302, 5.29], [7.357, 1.825, 22.345], [9.24, 4.325, 16.791], [2.104, 0.681, 22.765], [0.617, 6.776, 18.982], [3.856, 1.832, 22.345], [0.547, 3.364, 17.161], [0.074, 2.182, 18.781], [2.101, 5.935, 22.773], [0.354, 3.085, 20.766], [9.104, 8.374, 22.714], [7.374, 6.964, 17.884], [6.338, 3.231, 14.23], [2.502, 4.001, 17.43], [5.609, 0.681, 22.768], [2.041, 7.409, 14.389], [5.445, 9.516, 19.15], [5.878, 4.505, 19.13], [7.192, 2.629, 18.77], [5.436, 1.759, 18.606], [0.351, 5.61, 20.958], [3.852, 7.085, 22.343], [4.941, 2.574, 15.445], [9.104, 9.742, 21.236], [6.042, 5.492, 17.471], [3.614, 1.043, 18.439], [2.198, 2.387, 18.903], [8.866, 7.791, 16.816], [10.078, 6.072, 17.516], [9.102, 5.933, 22.776], [0.353, 1.828, 22.346], [5.605, 9.746, 21.24], [8.389, 5.885, 15.674], [5.604, 5.937, 22.772], [2.287, 9.938, 19.183], [8.228, 4.801, 13.122], [10.043, 8.53, 18.282], [7.356, 0.36, 20.948], [5.603, 3.123, 22.72], [9.105, 3.12, 22.728], [2.103, 9.748, 21.236], [2.101, 8.376, 22.708], [0.353, 8.336, 20.756], [7.354, 7.082, 22.345], [0.353, 0.363, 20.95], [9.104, 4.492, 21.253], [7.363, 3.082, 20.767], [5.6, 8.377, 22.714], [6.051, 9.164, 14.725], [3.855, 8.337, 20.756], [2.031, 7.653, 18.019], [3.915, 8.403, 18.585], [0.544, 0.745, 17.374], [9.402, 3.204, 15.111], [8.163, 2.627, 13.607], [0.046, 8.41, 15.732], [7.359, 8.332, 20.758], [3.853, 5.609, 20.96], [3.23, 2.11, 16.651], [3.857, 0.363, 20.952], [5.604, 4.497, 21.25], [2.106, 3.122, 22.72], [7.284, 3.735, 17.044], [8.734, 1.358, 18.785], [4.488, 4.343, 16.51], [0.352, 7.084, 22.342], [4.603, 6.876, 17.571], [1.268, 9.477, 17.186], [9.103, 0.676, 22.766], [1.946, 5.114, 19.046], [7.356, 5.609, 20.959], [2.101, 4.495, 21.249], [3.856, 3.085, 20.763], [3.963, 6.354, 15.689], [5.738, 5.006, 13.383], [10.25, 8.385, 11.299], [5.85, 0.867, 15.924], [4.084, 9.957, 15.353], [7.753, 5.135, 10.749], [6.975, 8.483, 18.91], [9.171, 3.913, 18.946], [5.585, 6.519, 14.678], [3.531, 3.505, 11.693], [1.03, 1.773, 14.956], [0.234, 9.037, 13.067], [9.442, 10.31, 12.459]]}, "structure_after_r2SCAN": {"cell_angstrom": [10.5, 10.5, 28.0], "elements": "O O O O O Si Si O Si Si Si Si O O O O O O Si O O O Si O Si Si O Si Si O O O O O O Si O O O O Si O O O O Si Si Si O O O Si Si Si O O O O O O O Si O O O Si O O Si Si O O Hf Hf O Hf Hf O Hf O O O O O Hf O O O O Hf O O Hf Hf Hf Hf Hf O Hf O O Hf Hf O O O O O O O O Hf O O Hf O Hf O O O O O Hf O O Hf O O O O O Hf O O O O Hf O Hf O O O Hf O Li Li Li O Li Sr Li O O O Sr O Li", "tags": "1110001010101101001111000100110001011100111010110101001111011100011100002121211222111211111221211111222121112222222222212111111221222111211212221111111111111", "positions_angstrom": [[7.106, 0.616, 9.691], [1.337, 7.919, 9.863], [2.072, 9.961, 14.853], [3.056, 2.138, 5.347], [9.836, 2.84, 7.639], [6.588, 8.017, 8.596], [6.507, 7.716, 13.814], [6.633, 6.939, 7.392], [2.882, 8.21, 9.433], [5.746, 5.693, 6.904], [2.341, 4.427, 11.67], [9.728, 3.36, 6.085], [9.201, 9.834, 10.637], [2.083, 5.33, 15.653], [7.892, 8.933, 8.442], [2.287, 1.253, 11.811], [4.562, 0.267, 6.514], [6.863, 2.815, 7.58], [5.261, 7.183, 11.203], [1.001, 3.532, 11.549], [7.6, 2.446, 11.536], [6.446, 7.308, 10.025], [1.737, 2.535, 6.18], [1.404, 1.349, 7.256], [3.181, 6.99, 6.76], [0.767, 6.353, 10.015], [0.522, 5.616, 8.589], [4.098, 9.515, 7.381], [1.213, 8.763, 14.112], [3.867, 2.05, 13.752], [2.936, 9.624, 8.532], [5.341, 8.984, 8.27], [10.031, 4.957, 6.21], [10.201, 1.608, 12.498], [1.696, 6.51, 6.358], [0.817, 1.923, 11.363], [3.925, 7.974, 10.659], [3.682, 9.892, 16.861], [3.284, 7.019, 8.394], [5.412, 4.876, 8.265], [3.76, 1.949, 12.118], [0.523, 1.678, 9.783], [5.439, 5.667, 11.636], [1.871, 3.975, 6.949], [2.474, 4.959, 13.194], [6.883, 3.196, 5.985], [8.972, 6.03, 13.762], [1.664, 5.93, 14.204], [3.531, 8.483, 6.258], [10.608, 6.024, 13.745], [0.426, 2.668, 5.224], [7.21, 10.372, 15.191], [5.512, 3.273, 8.38], [0.095, 1.511, 8.212], [9.899, 6.418, 10.804], [5.732, 8.105, 12.45], [2.106, 5.641, 10.662], [8.122, 7.423, 13.448], [6.562, 4.777, 5.855], [5.105, 1.193, 11.554], [8.125, 9.608, 16.29], [8.472, 10.205, 9.296], [9.449, 0.382, 8.114], [4.343, 6.039, 6.18], [8.344, 2.953, 5.377], [6.448, 1.684, 10.709], [5.774, 2.932, 9.89], [8.089, 0.689, 14.093], [0.892, 5.282, 7.05], [4.426, 1.811, 6.138], [4.299, 2.592, 7.561], [5.72, 2.302, 5.29], [7.538, 1.951, 22.034], [9.456, 4.411, 16.53], [2.285, 0.808, 22.454], [0.828, 6.888, 18.712], [4.037, 1.958, 22.034], [0.753, 3.433, 16.908], [0.26, 2.243, 18.502], [2.282, 6.062, 22.462], [0.535, 3.211, 20.455], [9.285, 8.501, 22.403], [7.555, 7.069, 17.572], [6.513, 3.209, 14.041], [2.7, 4.058, 17.193], [5.79, 0.808, 22.457], [2.252, 7.451, 14.086], [5.595, 9.69, 18.836], [6.089, 4.643, 18.81], [7.385, 2.765, 18.461], [5.612, 1.93, 18.241], [0.533, 5.737, 20.647], [4.033, 7.212, 22.031], [5.126, 2.603, 15.271], [9.286, 9.869, 20.925], [6.238, 5.613, 17.115], [3.823, 1.102, 18.174], [2.375, 2.426, 18.66], [9.092, 7.851, 16.554], [10.261, 6.154, 17.304], [9.283, 6.06, 22.464], [0.534, 1.954, 22.034], [5.786, 9.872, 20.928], [8.702, 5.977, 15.385], [5.785, 6.064, 22.461], [2.46, 10.018, 18.885], [8.364, 4.804, 12.921], [10.266, 8.614, 18.001], [7.538, 0.486, 20.636], [5.784, 3.25, 22.408], [9.286, 3.246, 22.417], [2.284, 9.875, 20.925], [2.282, 8.503, 22.397], [0.534, 8.463, 20.444], [7.536, 7.208, 22.034], [0.534, 0.49, 20.639], [9.285, 4.618, 20.942], [7.544, 3.209, 20.455], [5.781, 8.504, 22.403], [6.295, 9.139, 14.593], [4.036, 8.464, 20.445], [2.24, 7.732, 17.725], [4.106, 8.489, 18.286], [0.719, 0.81, 17.078], [9.608, 3.25, 14.885], [8.363, 2.616, 13.426], [0.258, 8.44, 15.445], [7.54, 8.458, 20.447], [4.034, 5.736, 20.648], [3.383, 2.163, 16.418], [4.038, 0.49, 20.641], [5.785, 4.624, 20.939], [2.287, 3.249, 22.409], [7.487, 3.851, 16.729], [8.909, 1.452, 18.511], [4.638, 4.406, 16.25], [0.533, 7.21, 22.031], [4.777, 6.957, 17.293], [1.467, 9.551, 16.899], [9.284, 0.803, 22.455], [2.15, 5.195, 18.782], [7.537, 5.736, 20.647], [2.282, 4.622, 20.938], [4.037, 3.211, 20.452], [4.107, 6.356, 15.459], [6.012, 4.972, 13.307], [10.26, 8.419, 11.169], [6.022, 0.875, 15.702], [4.24, 10.006, 15.055], [7.757, 5.094, 10.589], [7.17, 8.71, 18.517], [9.344, 3.992, 18.649], [5.911, 6.477, 14.666], [3.607, 3.436, 11.455], [1.238, 1.838, 14.755], [0.41, 9.089, 12.82], [9.48, 10.303, 12.429]]}, "run_times": ["melt and quench of 2 cells with the learned potential PET-MAD, 64 runs (157 atoms): 3,216 to 5,076 s each on 4 vCPUs (AMD EPYC).", "r²SCAN relaxation, 128 runs (157 atoms): 80 to 782 s each on 16 vCPUs (AMD EPYC, Intel Xeon).", "HSE06 single point, 4 runs (157 atoms): 375 to 654 s each on 16 vCPUs (AMD EPYC)."]}